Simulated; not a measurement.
{"formula": "PbU3O8", "space_group": "P-1", "property": "band gap", "method": {"name": "HSE06, without phonons or spin–orbit coupling", "program": "dft", "known_error": "We have no test on such magnets, and in our tests on four magnetic dioxides of actinides HSE06 missed the measured gap by 0.3 eV on average."}, "notes": ["The least direct gap is taken within one spin.", "Spin–orbit coupling, which is left out, may narrow this gap.", "In our tests on 186 insulators with lead, it took 0.3 eV off the gap in the median, and up to 1.4.", "Coordinates of k are in the reciprocal axes of the conventional cell.", "The remaining notes are on the crystal's structure and ground state.", "The ground state's moments on uranium are the spins alone, without the orbital moments that spin–orbit coupling brings. The real moments on uranium, and their order, may be quite different, or they may vanish.", "r²SCAN+U can choose the wrong magnetic order, or give one to a crystal that really has none.", "With a U, an order of the f orbitals can distort a crystal far more than it really does."], "structure": {"cell": {"a": 3.856, "b": 6.668, "c": 6.872, "alpha": 110.37, "beta": 90.31, "gamma": 90.04}, "sites": [["Pb", "1a", 0, 0, 0], ["U", "1e", 0.5, 0.5, 0], ["U", "1f", 0.5, 0, 0.5], ["U", "1g", 0, 0.5, 0.5], ["O", "2i", 0.0198, 0.1485, 0.4026], ["O", "2i", 0.0322, 0.5899, 0.8611], ["O", "2i", 0.4687, 0.604, 0.3784], ["O", "2i", 0.4831, 0.1597, 0.8545]], "relaxed_in": "r²SCAN+U (U = 1 eV on uranium)", "starting_structure": "a calculated one, made by putting other elements into a structure from the Materials Project or the Crystallography Open Database and relaxing it with the learned potential PET-OMat"}, "values": {"band_gap_eV": 1.87, "gap_type": "indirect", "valence_top_at": "zone-boundary point k = (0.5, −0.5, 0)", "conduction_bottom_at": "zone-boundary point k = (0.5, 0.5, −0.5)", "least_direct_gap_eV": 1.96, "least_direct_gap_at": "zone-boundary point k = (0.5, 0, 0)", "band_gap_with_spin_orbit_eV": null, "sizes_of_the_largest_moments_within_atomic_spheres_μB": {"U": 1.69}}, "ground_state": {"method": "r²SCAN+U", "program": "dft", "energy_above_hull_meV_per_atom": 9, "band_gap_eV": 0.91, "band_gap_with_spin_orbit_eV": 0.73, "magnetic_order": "ferromagnetic"}, "notes_on_the_results": {"notes": ["Both edges belong to the majority spin.", "HSE06 with spin–orbit coupling isn't set up here for magnets. The change that the coupling makes in r²SCAN+U would leave a gap of 1.69 eV, but what it does to this partly filled shell there needn't hold in HSE06.", "The remaining notes are on the crystal's structure and ground state.", "The crystal's relaxation began in space group Cmmm with 12 atoms in the primitive cell, and didn't keep that symmetry."]}, "run_times": {"this_property": ["HSE06 single point with band energies, 2 runs (12 atoms, 48 k-points, bands at 6 k-points, spin-polarised): 9.2 to 15 min each on 16 vCPUs (Intel Xeon).", "PBEsol+U single point, 2 runs (12 atoms, 16 k-points, spin-polarised): 29 to 87 s each on 4 vCPUs (Intel Xeon).", "PBEsol+U search for the lowest filling of the orbitals (12 atoms, 16 k-points, spin-polarised, light settings): 1.8 min on 4 vCPUs (Intel Xeon).", "Together these used 6.6 vCPU-hours."]}}